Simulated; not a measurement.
{"material": "amorphous SiO₂/largely crystalline HfO₂ with an oxide layer of 50% Ge and 50% In", "family": "dipole layers between amorphous silica and largely crystalline hafnia", "design": {"dopant": "In", "codopant": "Ge", "share": 50}, "added_cations_1e14_per_cm2": {"Ge": 3.63, "In": 3.63}, "method": "Learned potentials made this structure. NEP89 quenched the two films, and PET-MAD relaxed them, and then, with every mass set to 25 u, melted the middle of the stack at 5000 K, held it at 3200 K for 4.5 ps, cooled it to 1400 K in 9 ps and then to 100 K, and relaxed it. r²SCAN at 500 eV (PAW, Γ point, dipole correction) then relaxed it for up to 12 steps, towards 0.12 eV/Å. Atoms tagged 0 stayed where the potentials put them, and those tagged 2 moved as one body. The undoped stacks' and crystalline oxides' values were calculated beforehand in the DFT code, with the same PAW files. A threshold shift is the vacuum step of a blank, which is the same stack with a layer of HfO₂, less this stack's.", "check_against_measurements": "This method missed its check: for six elements, differences between mean shifts were 0.32 V off, where 0.25 was allowed and predicting no change gives 0.44. That supports a large change's direction, and not its size. The other quantities are unchecked. No measured shift was compared for Ge. No measured shift was compared for In.", "limits": "There is no silicon channel, gate metal or fixed charge, and the layer was put at the interface by hand. The potentials have no explicit long-range electrostatics. PET-MAD's energies favour large dipoles more than r²SCAN's do, so it probably exaggerates differences between layers. The slab's free faces can set its gap. The melt's height is fixed by an assumed volume for each oxide, which the added thickness mostly repeats.", "note": "This is one small glass. Its step scatters from glass to glass by 0.6 to 1.2 V, depending on the layer, so only the mean of many is a prediction. A state's shares are as the DFT code divides it among the atoms, and another division would give other shares.", "zero_of_the_shifts": "The blank only adds HfO₂ to HfO₂, which should shift nothing, yet its vacuum step lies 0.26 ± 0.05 V from that of the stack with no layer, for an unknown cause. So the zero of these shifts is unsure by about that much, and those from the blank were mostly more negative than the measured ones. This layer's mean shift is negative from the blank and positive from the stack with no layer, so the calculation doesn't show which way it moves a threshold.", "threshold_shift_of_all_cells_V": {"mean": -0.031, "standard_error": 0.067, "cells": 126, "mean_from_the_stack_with_no_layer": 0.234}, "r2SCAN": {"vacuum_step_hafnia_less_silica_eV": -2.223, "slab_gap_eV": 3.161, "highest_filled_state_shares": {"O": 0.96, "Si": 0.01, "Hf": 0.0, "In": 0.01, "Ge": 0.02}, "lowest_empty_state_shares": {"O": 0.47, "Si": 0.01, "Hf": 0.29, "In": 0.2, "Ge": 0.02}, "threshold_shift_V": 0.605, "largest_force_left_eV_per_angstrom": 0.068, "dopants": {"Ge": {"effective_coordination_number": 3.95, "oxygen_bond_angstrom": 1.754, "share_of_its_oxygens_on_Si": 0.27, "share_of_its_oxygens_on_Hf": 0.4}, "In": {"effective_coordination_number": 4.51, "oxygen_bond_angstrom": 2.11, "share_of_its_oxygens_on_Si": 0.4, "share_of_its_oxygens_on_Hf": 0.4}}, "Si_O_Si_bridges": 39, "oxygens_on_one_Si": 18, "O_O_bonds": 0}, "structure_from_the_learned_potentials": {"cell_angstrom": [10.5, 10.5, 29.0], "elements": "O O O O O O Si Si O Si Si O Si Si O O O Si O O O O O Si O Si O O O O O O Si O O Si Si Si O Si O O O O Si O O O Si O O Si Si Si O Si O O O Si O Si O O O Si O O O Si O O O Hf O Hf O O Hf O O O O O Hf Hf O O O O O O Hf O Hf O O O O Hf O O O O O O Hf Hf Hf Hf O O Hf O O O Hf Hf O O O Hf O O O Hf Hf Hf O Hf O O O Hf Hf O O Hf O O O O O Hf In O Ge O O O O O In O O O Ge In Ge O O O Ge In O O", "tags": "0100101101011100000011111000011001011101100101010000111000100011111111112112211222121222121121121111222111121211222221222121222221211211121121111111111111111111111111", "positions_angstrom": [[6.141, 8.973, 7.333], [2.501, 3.186, 13.073], [9.391, 1.949, 9.093], [10.166, 5.298, 6.287], [1.035, 7.638, 9.777], [6.963, 2.756, 8.445], [8.347, 3.205, 9.227], [10.29, 2.868, 18.296], [1.742, 6.793, 5.515], [4.344, 8.803, 10.587], [8.683, 5.002, 6.893], [8.818, 0.714, 11.216], [9.022, 2.256, 11.918], [1.841, 9.619, 12.413], [5.403, 3.307, 6.488], [3.148, 7.397, 7.692], [1.824, 9.548, 8.016], [3.17, 6.574, 6.287], [3.683, 3.306, 8.465], [4.172, 9.455, 9.082], [7.46, 3.786, 15.752], [8.42, 5.545, 12.806], [7.469, 10.111, 13.532], [2.984, 3.934, 9.829], [5.395, 9.535, 11.586], [0.199, 6.823, 6.037], [8.494, 9.266, 6.609], [4.538, 7.1, 5.558], [6.724, 8.22, 5.038], [1.794, 5.061, 9.652], [1.616, 5.7, 14.594], [7.877, 6.436, 6.672], [0.592, 8.653, 8.603], [4.213, 4.704, 10.619], [10.077, 9.801, 9.086], [9.032, 0.433, 9.569], [0.859, 6.17, 10.436], [4.673, 5.85, 15.436], [7.638, 0.006, 8.847], [9.782, 0.668, 16.753], [9.799, 5.774, 10.463], [3.407, 5.007, 6.538], [8.854, 4.558, 8.466], [4.607, 6.396, 13.927], [5.357, 8.448, 5.976], [6.076, 5.988, 16.262], [4.016, 9.436, 6.318], [2.174, 8.881, 13.822], [8.147, 7.855, 5.827], [7.968, 3.675, 6.207], [6.979, 1.038, 6.5], [7.304, 10.127, 7.32], [1.75, 2.242, 12.005], [5.306, 5.754, 9.967], [5.751, 3.991, 17.933], [4.506, 4.257, 7.454], [0.11, 7.644, 7.439], [5.345, 5.358, 8.368], [4.545, 8.251, 18.573], [3.329, 9.028, 7.766], [9.567, 7.525, 5.059], [6.842, 2.643, 6.835], [8.276, 3.27, 10.863], [8.42, 2.506, 13.411], [0.34, 9.452, 11.936], [8.718, 3.096, 14.94], [2.353, 2.645, 10.557], [4.773, 7.247, 10.335], [6.823, 5.549, 10.454], [6.907, 4.742, 16.952], [1.3, 6.206, 12.022], [0.134, 2.488, 12.004], [10.346, 3.592, 23.961], [1.592, 0.785, 19.683], [6.851, 7.46, 19.463], [10.344, 10.283, 22.435], [5.095, 9.164, 22.148], [6.597, 5.114, 20.329], [4.847, 6.745, 19.882], [5.094, 6.442, 21.949], [5.095, 3.913, 22.139], [6.843, 3.593, 23.958], [3.193, 7.578, 20.521], [8.594, 9.168, 22.142], [5.524, 3.33, 19.907], [6.845, 5.031, 22.429], [10.347, 6.399, 23.9], [10.342, 1.149, 23.912], [8.059, 5.349, 17.925], [1.594, 9.163, 22.144], [9.491, 7.788, 19.375], [3.715, 4.864, 20.222], [1.594, 7.69, 23.532], [2.751, 2.415, 19.011], [3.966, 2.579, 14.238], [8.596, 3.918, 22.146], [8.62, 8.045, 16.645], [0.454, 1.466, 17.644], [0.955, 7.561, 16.536], [5.033, 10.202, 19.144], [5.102, 1.192, 21.951], [8.595, 6.445, 21.946], [3.342, 8.839, 23.962], [10.244, 0.19, 20.358], [2.925, 4.4, 17.574], [8.735, 2.67, 18.484], [3.97, 2.678, 17.229], [1.595, 2.444, 23.537], [8.492, 6.057, 19.728], [5.094, 7.692, 23.535], [3.805, 10.343, 17.24], [3.471, 6.646, 16.3], [10.347, 5.029, 22.429], [3.345, 6.396, 23.904], [1.599, 6.44, 21.946], [10.343, 8.84, 23.959], [3.345, 10.277, 22.434], [7.928, 8.758, 18.296], [6.844, 6.399, 23.903], [6.845, 8.841, 23.961], [8.596, 1.197, 21.951], [1.873, 4.3, 19.369], [1.597, 3.911, 22.142], [7.076, 2.49, 20.5], [3.346, 3.59, 23.959], [3.346, 5.029, 22.429], [8.594, 7.695, 23.531], [5.096, 2.445, 23.533], [3.347, 1.148, 23.904], [8.437, 1.192, 19.858], [1.591, 1.19, 21.954], [2.828, 2.083, 15.741], [6.338, 9.841, 17.397], [6.845, 10.283, 22.436], [1.621, 5.574, 16.529], [0.452, 2.743, 19.801], [1.528, 9.274, 18.908], [8.595, 2.445, 23.538], [6.966, 10.238, 20.032], [10.454, 5.4, 20.292], [6.849, 1.15, 23.911], [5.369, 1.696, 15.915], [8.867, 0.072, 17.992], [1.235, 7.556, 20.027], [2.766, 6.986, 13.33], [4.404, 4.21, 15.396], [8.245, 6.237, 11.232], [8.101, 7.952, 11.164], [2.916, 8.814, 11.396], [5.134, 1.659, 18.744], [1.789, 6.339, 18.622], [9.817, 7.746, 14.116], [2.797, 8.468, 17.343], [9.944, 4.131, 14.949], [0.415, 4.221, 17.704], [10.443, 10.022, 15.851], [5.255, 10.471, 16.132], [8.959, 9.122, 12.575], [5.798, 10.281, 13.145], [9.08, 1.756, 15.826], [5.06, 9.567, 14.664], [3.378, 0.004, 20.31], [10.074, 8.308, 15.723], [10.288, 5.634, 13.548], [5.098, 1.379, 13.138], [2.183, 0.722, 12.387]]}, "structure_after_r2SCAN": {"cell_angstrom": [10.5, 10.5, 29.0], "elements": "O O O O O O Si Si O Si Si O Si Si O O O Si O O O O O Si O Si O O O O O O Si O O Si Si Si O Si O O O O Si O O O Si O O Si Si Si O Si O O O Si O Si O O O Si O O O Si O O O Hf O Hf O O Hf O O O O O Hf Hf O O O O O O Hf O Hf O O O O Hf O O O O O O Hf Hf Hf Hf O O Hf O O O Hf Hf O O O Hf O O O Hf Hf Hf O Hf O O O Hf Hf O O Hf O O O O O Hf In O Ge O O O O O In O O O Ge In Ge O O O Ge In O O", "tags": "0100101101011100000011111000011001011101100101010000111000100011111111112112211222121222121121121111222111121211222221222121222221211211121121111111111111111111111111", "positions_angstrom": [[6.141, 8.973, 7.333], [2.56, 3.237, 12.986], [9.391, 1.949, 9.093], [10.166, 5.298, 6.287], [1.042, 7.64, 9.776], [6.963, 2.756, 8.445], [8.347, 3.203, 9.215], [10.41, 2.715, 18.085], [1.742, 6.793, 5.515], [4.412, 8.776, 10.552], [8.683, 5.002, 6.893], [8.841, 0.675, 11.179], [9.066, 2.208, 11.852], [1.981, 9.647, 12.484], [5.403, 3.307, 6.488], [3.148, 7.397, 7.692], [1.824, 9.548, 8.016], [3.17, 6.574, 6.287], [3.683, 3.306, 8.465], [4.172, 9.455, 9.082], [7.575, 3.644, 15.606], [8.478, 5.477, 12.764], [7.616, 10.024, 13.445], [2.999, 3.909, 9.821], [5.567, 9.468, 11.444], [0.199, 6.823, 6.037], [8.494, 9.266, 6.609], [4.538, 7.1, 5.558], [6.724, 8.22, 5.038], [1.832, 5.039, 9.574], [1.731, 5.607, 14.427], [7.877, 6.436, 6.672], [0.592, 8.653, 8.603], [4.227, 4.664, 10.624], [10.077, 9.801, 9.086], [9.035, 0.43, 9.542], [0.907, 6.138, 10.366], [4.796, 5.709, 15.219], [7.638, 0.006, 8.847], [9.922, 0.518, 16.547], [9.867, 5.677, 10.462], [3.407, 5.007, 6.538], [8.854, 4.558, 8.466], [4.726, 6.329, 13.743], [5.357, 8.448, 5.976], [6.192, 5.854, 16.055], [4.016, 9.436, 6.318], [2.285, 8.826, 13.858], [8.147, 7.855, 5.827], [7.968, 3.675, 6.207], [6.979, 1.038, 6.5], [7.304, 10.127, 7.32], [1.799, 2.23, 11.988], [5.316, 5.719, 9.97], [5.873, 3.876, 17.736], [4.506, 4.257, 7.454], [0.11, 7.644, 7.439], [5.345, 5.358, 8.368], [4.677, 8.097, 18.317], [3.329, 9.028, 7.766], [9.567, 7.525, 5.059], [6.842, 2.643, 6.835], [8.296, 3.252, 10.847], [8.453, 2.423, 13.325], [0.487, 9.583, 11.965], [8.838, 2.982, 14.818], [2.362, 2.599, 10.517], [4.753, 7.203, 10.322], [6.834, 5.53, 10.457], [7.02, 4.624, 16.762], [1.401, 6.17, 11.924], [0.181, 2.426, 11.972], [10.498, 3.419, 23.71], [1.728, 0.618, 19.436], [6.992, 7.312, 19.263], [10.496, 10.109, 22.185], [5.246, 8.991, 21.897], [6.761, 4.943, 20.094], [4.982, 6.59, 19.618], [5.245, 6.269, 21.698], [5.247, 3.739, 21.888], [6.994, 3.42, 23.707], [3.376, 7.458, 20.328], [8.746, 8.994, 21.892], [5.672, 3.171, 19.683], [6.996, 4.858, 22.178], [10.498, 6.225, 23.65], [10.494, 0.976, 23.662], [8.192, 5.228, 17.706], [1.745, 8.989, 21.893], [9.651, 7.624, 19.145], [3.852, 4.701, 19.996], [1.745, 7.517, 23.282], [2.869, 2.253, 18.796], [4.047, 2.442, 14.015], [8.747, 3.744, 21.896], [8.778, 7.893, 16.423], [0.591, 1.315, 17.436], [1.088, 7.415, 16.369], [5.171, 10.052, 18.921], [5.254, 1.018, 21.701], [8.746, 6.272, 21.695], [3.493, 8.665, 23.712], [10.394, -0.003, 20.117], [3.044, 4.23, 17.361], [8.855, 2.509, 18.252], [4.096, 2.528, 17.009], [1.746, 2.27, 23.286], [8.657, 5.902, 19.506], [5.245, 7.518, 23.284], [3.971, 10.225, 17.029], [3.603, 6.478, 16.118], [10.498, 4.856, 22.178], [3.496, 6.223, 23.654], [1.75, 6.266, 21.696], [10.494, 8.666, 23.709], [3.496, 10.103, 22.184], [8.07, 8.591, 18.067], [6.995, 6.226, 23.653], [6.996, 8.667, 23.71], [8.747, 1.024, 21.701], [2.0, 4.134, 19.167], [1.748, 3.737, 21.892], [7.21, 2.311, 20.281], [3.497, 3.417, 23.709], [3.497, 4.855, 22.179], [8.745, 7.522, 23.28], [5.248, 2.272, 23.283], [3.498, 0.975, 23.653], [8.583, 1.033, 19.621], [1.742, 1.017, 21.704], [2.958, 1.909, 15.543], [6.495, 9.696, 17.174], [6.996, 10.11, 22.186], [1.734, 5.418, 16.344], [0.56, 2.567, 19.591], [1.703, 9.125, 18.633], [8.746, 2.271, 23.287], [7.111, 10.077, 19.803], [10.576, 5.183, 20.063], [7.0, 0.977, 23.661], [5.521, 1.588, 15.711], [9.018, -0.102, 17.774], [1.428, 7.453, 19.778], [2.871, 6.943, 13.198], [4.526, 4.072, 15.16], [8.297, 6.176, 11.196], [8.261, 7.894, 11.053], [3.037, 8.844, 11.451], [5.266, 1.51, 18.53], [1.947, 6.17, 18.437], [9.989, 7.629, 13.912], [2.961, 8.356, 17.022], [10.079, 4.002, 14.81], [0.536, 4.068, 17.509], [10.59, 9.889, 15.633], [5.426, 10.366, 15.923], [9.112, 9.056, 12.469], [5.971, 10.23, 12.979], [9.215, 1.618, 15.649], [5.17, 9.493, 14.449], [3.515, -0.15, 20.073], [10.241, 8.173, 15.522], [10.4, 5.498, 13.383], [5.278, 1.326, 12.918], [2.344, 0.764, 12.507]]}, "run_times": ["melt and quench of 2 cells with the learned potential PET-MAD, 64 runs (166 atoms): 2,093 to 8,731 s each on 4 vCPUs (AMD EPYC, Intel Xeon).", "r²SCAN relaxation, 128 runs (166 atoms): 123 to 1,197 s each on 16 vCPUs (AMD EPYC, Intel Xeon).", "HSE06 single point, 4 runs (166 atoms): 577 to 977 s each on 16 vCPUs (AMD EPYC, Intel Xeon)."]}